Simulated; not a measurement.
{"formula": "La6Zr8F47", "space_group": "C2", "property": "Bader charges", "method": {"name": "r²SCAN, with Bader's analysis of the density", "program": "our DFT code", "known_error": "In our tests on over 100 crystals, our DFT code's and VASP's mean charges of an element differed by 0.01 e in the median, and by about 0.3 e at most, in perchlorates, where our DFT code's match a calculation with all the electrons."}, "notes": ["Sites are numbered by element in the order of the structure's list, and are given only where an element's atoms differ by 0.05 e or more.", "A Bader charge is not an oxidation state: in a salt it's usually smaller, and in an alloy it also counts how the atoms share the space.", "Our own script averages the atoms' charges, and gives any maximum of the density on a bond between two like atoms of a non-metal or metalloid to those atoms.", "Electrons between the atoms, as in an electride, count as an atom's unless the density has a maximum there.", "The remaining notes are on the crystal's structure and ground state.", "Without a U, r²SCAN can turn an insulating oxide or halide with moments into a metal.", "r²SCAN can give a metal moments that are too large, or that the real one lacks, and can choose the wrong order."], "caution": "The crystal's structure or ground state is in some doubt; see the notes after the results.", "values": {"mean_charges_e": {"La": 2.4, "Zr": 2.71, "F": -0.77}, "charges_of_unlike_sites_e": {"La1": 2.44, "La2": 2.44, "La3": 2.44, "La4": 2.31, "Zr1": 2.41, "Zr2": 2.89, "Zr3": 2.89, "Zr4": 2.66, "F1": -0.81, "F2": -0.76, "F3": -0.77, "F4": -0.75, "F5": -0.78, "F6": -0.77, "F7": -0.75, "F8": -0.76, "F9": -0.77, "F10": -0.76, "F11": -0.77, "F12": -0.78, "F13": -0.75, "F14": -0.77, "F15": -0.77, "F16": -0.76, "F17": -0.76, "F18": -0.75, "F19": -0.76, "F20": -0.78, "F21": -0.76, "F22": -0.81, "F23": -0.79, "F24": -0.75}, "mean_basin_volumes_Å3": {"La": 18.5, "Zr": 11.8, "F": 15.7}}, "structure": {"cell": {"a": 17.54, "b": 12.499, "c": 12.111, "beta": 133.8}, "sites": [["La", "2a", 0, 0, 0], ["La", "2b", 0, 0.7314, 0.5], ["La", "4c", 0.131, 0.3628, 0.8802], ["La", "4c", 0.2531, 0.0995, 0.6295], ["Zr", "4c", 0.0737, 0.6934, 0.9149], ["Zr", "4c", 0.0706, 0.0351, 0.7427], ["Zr", "4c", 0.1736, 0.2969, 0.2584], ["Zr", "4c", 0.1743, 0.4359, 0.5841], ["F", "2a", 0, 0.6764, 0], ["F", "4c", 0.0258, 0.3296, 0.1641], ["F", "4c", 0.0236, 0.401, 0.39], ["F", "4c", 0.0321, 0.8894, 0.6475], ["F", "4c", 0.0424, 0.8518, 0.9177], ["F", "4c", 0.0812, 0.681, 0.75], ["F", "4c", 0.0856, 0.0624, 0.9209], ["F", "4c", 0.0623, 0.1964, 0.7303], ["F", "4c", 0.0781, 0.5295, 0.901], ["F", "4c", 0.0864, 0.0386, 0.3822], ["F", "4c", 0.0883, 0.6649, 0.2784], ["F", "4c", 0.1185, 0.5886, 0.549], ["F", "4c", 0.1037, 0.1546, 0.1543], ["F", "4c", 0.1176, 0.0634, 0.6323], ["F", "4c", 0.1649, 0.9463, 0.2464], ["F", "4c", 0.1667, 0.809, 0.5958], ["F", "4c", 0.1831, 0.4409, 0.761], ["F", "4c", 0.1877, 0.2807, 0.1053], ["F", "4c", 0.167, 0.4528, 0.1963], ["F", "4c", 0.2002, 0.2733, 0.6296], ["F", "4c", 0.2138, 0.2082, 0.4315], ["F", "4c", 0.2015, 0.423, 0.4343], ["F", "4c", 0.2243, 0.7505, 0.0373], ["F", "4c", 0.2134, 0.9707, 0.9119]], "relaxed_in": "r²SCAN", "starting_structure": "a calculated one from the Materials Project"}, "ground_state": {"method": "r²SCAN", "program": "our DFT code", "energy_above_hull_meV_per_atom": 89, "magnetic_order": "antiferromagnetic", "kind_of_order_is_decided_in_this_method": false}, "notes_on_the_results": {"notes": ["The remaining notes are on the crystal's structure and ground state.", "The crystal's relaxation moved far from the starting structure.", "The magnetic order is undecided, since the lowest states are too close to rank with confidence.", "The ground state's Fermi level lies less than 0.1 eV above a gap of about 0.6 eV, with 1 electron between them for every 61 atoms, and less than 0.1 eV below a gap of about 0.6 eV, with 1 hole between them for every 61 atoms."]}, "run_times": {"this_property": ["Our DFT code, r²SCAN single point with Bader charges (61 atoms, 105 k-points, spin-polarised): 51 min on 16 vCPUs (Intel Xeon)."]}}